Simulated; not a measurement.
{"formula": "LaGaO3", "space_group": "Pnma", "property": "point defect", "of": {"defect": "interstitial Ga"}, "method": {"name": "DD-RSH-CAM supercell at one k-point, with the atoms held where r²SCAN left them after a search in PBEsol, and corrected for its size", "program": "VASP 6.6.1, with our DFT code for the band gap and the permittivities, and pydefect 0.10.1 for the correction", "known_error": "This sort of defect wasn't checked systematically, but donors' levels deeper than 0.1 eV were 0.4 eV from measured ones on average, and anion vacancies' 0.2 eV."}, "notes": ["Charges from +3 to +1 were calculated, in a supercell of 80 atoms whose images lie 11.0 Å apart. There, at one mean-value k-point, away from Γ, VASP relaxed nine defect structures with PBEsol, and then, with r²SCAN, the best at each charge that the defect held. A relaxation stops, often at its first step in the second functional, once it is predicted to gain under 4 meV more in the first or 8 meV in the second, and that gain is counted. One that runs out of steps may have up to 50 meV left. The size correction (after Kumagai and Oba) uses a static permittivity of 25 to 31 by axis.", "Only its likeliest places were calculated, so a lower one may have been missed. Only the nearest neighbours are listed, so longer bonds may be left out.", "In our tests on nine oxides of Zn, Cd or main-group metals, DD-RSH-CAM's gap was always wider than the measured one, by 0.7 eV on average. So this gap may be too wide, and levels may lie nearer one edge or both than is given.", "The remaining notes are on the crystal's structure and ground state.", "The gap in r²SCAN is typically 20 to 30% too narrow, by our tests."], "caution": "Some of these results are doubtful; see the notes after them.", "structure": {"cell": {"a": 5.501, "b": 7.782, "c": 5.523}, "sites": [["La", "4c", 0.0203, 0.25, 0.4947], ["Ga", "4a", 0, 0, 0], ["O", "4c", -0.0086, 0.25, 0.9307], ["O", "8d", 0.2262, 0.5371, 0.7267]], "relaxed_in": "r²SCAN", "starting_structure": "a measured one from the Crystallography Open Database"}, "values": {"host_band_gap_eV": 6.47, "stable_charges": null, "transition_levels": [{"charges": "+3/+1", "above_valence_band_eV": 4.29, "below_conduction_band_eV": 2.18}, {"charges": "+1/0", "above_valence_band_eV": null, "below_conduction_band_eV": null}]}, "ground_state": {"method": "r²SCAN", "program": "our DFT code", "energy_above_hull_meV_per_atom": 0, "magnetic_order": "none"}, "notes_on_the_results": {"notes": ["VASP then ran DD-RSH-CAM on three of the defect's structures and on the perfect cell, with the atoms held. Those are the states that were stable in r²SCAN or might become so, and the hybrid hasn't tested any other charge. The valence-band top is the perfect cell's highest level, moved by r²SCAN's step from its k-point to the true top, and the gap of 6.5 eV is DD-RSH-CAM's by our DFT code. DD-RSH-CAM's share of exact exchange falls from 100% at short range to 22% at long range, which is the inverse of the crystal's electronic permittivity, and is half way between at 0.3 Å.", "The study in r²SCAN has these doubts. No charge more negative than +1 was calculated. The defect may rearrange again to take more carriers, so which of those are stable isn't known. The hybrid ran only on its structures, so a level beside a charge of 0 isn't settled here either.", "As the Fermi level rises through the gap, the defect's charge seems to go from +3 to +1, then 0. (+3/+1) lies 4.29 eV above the valence-band top and 2.18 eV below the conduction-band bottom. It takes more than one electron at once, but there the charge +2 lies 0.03 eV higher, so near that a negative U isn't shown. (+1/0) isn't settled: at a charge of 0, its electron might trap itself in so polar a crystal, and no distortion that would trap it was calculated. It isn't known whether the defect can turn negative.", "Counting from the valence-band top, the study from r²SCAN's energies, in HSE06's gap of 5.4 eV, has (+3/+1) at 3.47 eV; (+1/0) not settled. That puts (+3/+1) 1.95 eV below HSE06's conduction-band bottom. Not all of that study's levels are settled.", "At a charge of +3, it has 5 O at 1.79 to 2.04 Å, and one La atom has moved 0.8 Å away from it. At a charge of +1, it has 3 O at 1.98 Å, and one La atom has moved 1.0 Å away from it."]}, "run_times": {"this_property": ["Our DFT code, r²SCAN DFPT permittivity and Born charges with their ground state (20 atoms, 36 k-points, further k-points of its own for the field's response): 10 s on 16 vCPUs (AMD EPYC).", "Our DFT code, RPA@r²SCAN dielectric matrix at one q-point with its ground state (20 atoms, 2 k-points, 986 empty bands, 150 eV screening cutoff): 18 s on 16 vCPUs (AMD EPYC).", "Our DFT code, DD-RSH-CAM single point (20 atoms, 24 k-points): 72 s on 16 vCPUs (Intel Xeon).", "Our DFT code, DD-RSH-CAM's screened stand-in single point with band energies (20 atoms, 24 k-points, bands at 4 k-points): 4.3 min on 16 vCPUs (AMD EPYC).", "Our DFT code, r²SCAN single point (20 atoms, 36 k-points): 8 s on 4 vCPUs (AMD EPYC).", "Our DFT code, HSE06 single point with band energies (20 atoms, 24 k-points, bands at 4 k-points): 86 s on 16 vCPUs (AMD EPYC).", "Our DFT code, r²SCAN single point with band energies (20 atoms, 72 k-points, bands at 4 k-points): 15 s on 4 vCPUs (AMD EPYC).", "Our DFT code, r²SCAN DFPT Γ-point phonons, permittivity and Born charges with their ground state (20 atoms, 36 k-points, further k-points of its own for the field's response): 46 s on 16 vCPUs (AMD EPYC).", "pydefect, finite-size charge corrections, 15 runs: 2 to 4 s each on 4 vCPUs, summing to 34 s.", "Its runs, timed or not, include those on the perfect crystal, and the semilocal search for the defect's structures."]}}